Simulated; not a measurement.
{"formula": "Ca3Ir2Si3", "space_group": "Pnma", "property": "Mössbauer parameters", "of": {"nucleus": "193Ir"}, "method": {"name": "r²SCAN", "program": "dft", "known_error": "These runs use's own PAW data, which differ from the ground state's."}, "notes": ["Spin–orbit coupling is left out, which can move the gradients at and beside Ir. In our tests it moved some heavy elements' by next to nothing, and Bi's in Bi₂Se₃ by over half.", "Where the asymmetry is near 1, the signs and Vzz's axis say little."], "structure": {"cell": {"a": 7.95, "b": 14.001, "c": 5.859}, "sites": [["Ca", "4c", 0.1931, 0.25, 0.1199], ["Ca", "8d", 0.0463, 0.1138, 0.6234], ["Ir", "8d", 0.1031, 0.5853, 0.8983], ["Si", "4c", 0.3509, 0.25, 0.5704], ["Si", "8d", 0.1827, 0.042, 0.1463]], "relaxed_in": "r²SCAN", "starting_structure": "a calculated one from the Alexandria database"}, "values": {"sites": {"Ir": {"isomer_shift_mm_per_s": 0.71, "quadrupole_splitting_mm_per_s": 1.78, "Vzz_1e21_V_per_m2": 10.4, "asymmetry": 0.82, "Vzz_axis": "at 63° to its shortest bond (to Si)"}}}, "ground_state": {"method": "r²SCAN", "program": "dft", "energy_above_hull_meV_per_atom": 31, "magnetic_order": "none"}, "notes_on_the_results": {"notes": ["The parameters are for atoms at rest. Velocities are for the γ ray of 73 keV. The splitting has the sign of eQVzz, for the ground level's tabulated quadrupole moment Q of +751 mb (Stone, IAEA, INDC(NDS)-0833, 2021).", "By Löwdin's projections in the DFT code, Ir's d orbitals hold 8.11 electrons, and dxy + dx²−y² − (dxz + dyz)/2 − dz² is −0.02, with z along the axis of Vzz. These counts move charge from anions to cations, so they compare only between sites with like neighbours, and to about 0.03 electron. A positive imbalance makes Vzz more positive, but uneven p orbitals, which aren't counted, often outweigh it.", "The isomer shift is against Ir metal, from the density at the nucleus by a straight line that is fitted to the measured shifts of 7 sites. So few sites make the known error itself unsure, and five of them are complex ions, which we calculated in salts of our own choice."]}, "run_times": {"this_property": ["r²SCAN single point with electric field gradients (32 atoms, 168 k-points): 95 s on 4 vCPUs (Intel Xeon).", "r²SCAN single point with electric field gradients on a coarser k-mesh as a check (32 atoms, 80 k-points): 53 s on 4 vCPUs (Intel Xeon).", "r²SCAN single point (32 atoms, 140 k-points): 54 s on 16 vCPUs (Intel Xeon).", "Together these used 24 vCPU-minutes."]}}